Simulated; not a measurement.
{"formula": "LiCuF4", "space_group": "C2/m", "property": "effective masses", "method": {"name": "r²SCAN without spin–orbit coupling or phonons, as the bare bands' conductivity masses, averaged over each edge's carriers at 300 K", "program": "The DFT code and BoltzTraP2 26.3.1"}, "notes": ["A carrier's mass is the harmonic mean over directions.", "The distance to the next band is the least at one k-point, among the states within 0.1 eV of the edge.", "Coordinates of k are in the reciprocal axes of the conventional cell.", "The remaining notes are on the crystal's structure and ground state.", "In our tests on oxides and fluorides of Cu or Ag that is beyond divalent, the gap in r²SCAN was typically 45 to 65% narrower than HSE06's, which may itself be too wide."], "caution": "Some of these results are doubtful; see the notes after them.", "values": {"electron_mass_mₑ": 1.6, "electron_masses_by_direction_mₑ": {"along b": 0.75, "at 20° from [101]": 1.9, "at 18° from [10−1]": 48}, "electron_density_of_states_mass_mₑ": 4.3, "effective_density_of_conduction_states_at_300_K_per_cm3": 2.2e+20, "conduction_bottom_at": "zone-boundary point k = (0, 0, 0.5)", "distance_to_the_next_conduction_band_eV": "over 5", "hole_mass_mₑ": 3.9, "hole_masses_by_direction_mₑ": {"at 4° from c": 1.5, "along b": 12, "at 4° from the normal to the bc plane": 34}, "hole_density_of_states_mass_mₑ": 11, "effective_density_of_valence_states_at_300_K_per_cm3": 8.6e+20, "valence_top_at": "zone-boundary point k = (0.5, 0.5, 0)", "distance_to_the_next_valence_band_eV": 0.51}, "structure": {"cell": {"a": 6.611, "b": 6.051, "c": 3.239, "beta": 98.61}, "sites": [["Li", "2a", 0, 0, 0], ["Cu", "2d", 0, 0.5, 0.5], ["F", "4h", 0, 0.2086, 0.5], ["F", "4i", 0.3038, 0, 0.0669]], "relaxed_in": "r²SCAN", "starting_structure": "a calculated one from the Alexandria database"}, "ground_state": {"method": "r²SCAN", "program": "dft", "energy_above_hull_meV_per_atom": 57, "magnetic_order": "none"}, "notes_on_the_results": {"notes": ["Electrons, whose edge lies at the zone-boundary point k = (0, 0, 0.5): 0.75 mₑ along b, 1.85 at 20° from [101] and 48.2 at 18° from [10−1], with a harmonic mean of 1.58. Their density-of-states mass, with all bands and valleys, is 4.29 mₑ. At the edge's own wavevector, the next band lies 10.30 eV higher. Among the states within 0.1 eV of the edge, that vertical distance falls to about 8.02 eV.", "The gap of these bands, 0.99 eV, is well under HSE06's with spin–orbit coupling, 3.26, but HSE06 can overstate the gaps of such compounds, so either may be the nearer.", "The remaining notes are on the crystal's structure and ground state.", "The crystal lies 57 meV per atom above another structure of this formula, one from the Materials Project in space group P2_1/c."], "on_the_method": {"known_error": "We have no test on bands as narrow as its holes', whose masses depend strongly on the functional, and whose real carriers often hop as small polarons."}}, "run_times": {"this_property": ["r²SCAN single point with band energies, 5 runs (6 atoms, 350 k-points): from 11 s (bands at 259 k-points) to 33 s (bands at 320 k-points) on 4 vCPUs (Intel Xeon), summing to 1.8 min.", "BoltzTraP2, band interpolation and Boltzmann transport (6 atoms, 2 bands, 764 irreducible k-points): 20 s on 4 vCPUs (Intel Xeon).", "Together these used 8.5 vCPU-minutes."]}}